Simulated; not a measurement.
{"material": "monolayer ZrSe₃ on Ru(10-11)", "family": "contacts to monolayer semiconductors", "design": {"channel": "ZrSe3", "contact": "Ru", "face": "(10-11)"}, "system": "monolayer ZrSe₃ on Ru(10-11)", "channel": "ZrSe₃", "contact": "Ru", "contact_structure": "hcp", "contact_face": "(10-11)", "method": "One unstrained sheet on a slab of the contact, relaxed in r²SCAN+rVV10 by our DFT code, with 0.1 eV of Gaussian smearing, from a structure that the learned potential PET-MAD had chosen and relaxed. The free sheet's HSE06 band edges, with spin–orbit shifts from r²SCAN in VASP, are placed by the electrostatic potential at the sheet's innermost atoms. The values are the cells' weighted mean.", "check_against_measurements": {"summary": "Against published spectra of 18 monolayers on clean conductors (such as those of Bruix et al.), hole barriers were 0.20 eV off (root mean square, and 0.64 at worst), and the change from one channel to another 0.13 eV off, while three monolayer transistors' electron barriers (Xing et al. and Liu et al.) were 0.16 to 0.63 eV under the calculated ones. The change from one contact to another is much less sure: in those spectra it was 0.23 eV off, no better than predicting no change (0.20), and in devices, mostly of thicker flakes that were calculated as one sheet, it was 0.34 eV off against 0.42, a gain that rests on one laboratory's series, with only 5 of 14 large calculated changes measured at half their size or more. One more measured contact gave no result, as its relaxation didn't settle. A later comparison, with one spectrum each of MoSSe, WSSe, PtTe₂, phosphorene, arsenene and PbI₂ (such as that of Sakano et al.), was worse: their hole barriers were 0.38 eV off (0.73 for phosphorene), and a change of channel 0.41 eV, against 0.73 for predicting none. Beyond those, only the dichalcogenides of Mo and W, PtSe₂, InSe and GaSe were compared. The other properties, the metallic compounds and most of the other contacts weren't.", "properties": {"electron barrier": {"bar": "missed, with an error of 0.23 eV in a change of contact in spectra, against 0.20 for predicting no change, though it met the bar in devices and, over all the spectra, for a change of channel", "least_change_taken_as_resolved": "0.45 eV"}, "hole barrier": {"bar": "missed, with an error of 0.23 eV in a change of contact in spectra, against 0.20 for predicting no change, though it met the bar in devices and, over all the spectra, for a change of channel", "least_change_taken_as_resolved": "0.45 eV"}}, "failed": {"a barrier's change between two contacts, against spectra": "an error in a change of 0.23 eV, against a bar of 0.40 and 0.20 for predicting no change, though it beat that against devices"}}, "limits": "This is an ideal, clean and static contact to an undoped sheet, unlike a metal that is evaporated straight onto one. The free sheet's edges are moved rigidly, which leaves out the contact's screening of the gap and the mixing of their states. Barriers read from transistors can be far lower. Only pure Fe, Co and Ni have spin, and no charge density wave is looked for, though a contact's free top layer can relax into one. The sheet can shift one thin slab's work function by up to about 0.3 eV.", "caution": "Some of these results are doubtful; see the notes after them.", "definitions": "The electron barrier is the sheet's conduction edge less the Fermi level, and the hole barrier the Fermi level less its valence edge. The spacing is between the two facing planes of atoms. The work of separation parts the two without letting either relax.", "free_sheet": {"structure": "ZrSe₃ type", "lattice_A": [3.761, 5.448], "ionisation_energy_eV": 5.752, "electron_affinity_eV": 4.528}, "values": {"electron_barrier_eV": 0.138, "hole_barrier_eV": 1.086, "work_function_of_slab_underside_eV": 5.082, "vacuum_level_change_on_adding_sheet_eV": -0.201, "rigid_work_of_separation_J_per_m2": 2.316, "spacing_between_outer_planes_A": 2.014}, "cells": [{"contact_thickness": "10 planes", "contact_strains": [0.0103, -0.031], "area_A2": 102.46, "weight": 0.5, "values": {"electron_barrier_eV": 0.14, "hole_barrier_eV": 1.084, "work_function_of_slab_underside_eV": 5.093, "vacuum_level_change_on_adding_sheet_eV": -0.21, "rigid_work_of_separation_J_per_m2": 2.297, "spacing_between_outer_planes_A": 2.016}, "largest_force_eV_per_A": 0.022, "structure_from_learned_potential": {"cell_A": [[0.0, 5.448, 0.0], [-18.805, 0.0, 0.0], [0.0, 0.0, 30.839]], "symbols": ["Zr", "Zr", "Se", "Se", "Se", "Se", "Se", "Se", "Zr", "Zr", "Se", "Se", "Se", "Se", "Se", "Se", "Zr", "Zr", "Se", "Se", "Se", "Se", "Se", "Se", "Zr", "Zr", "Se", "Se", "Se", "Se", "Se", "Se", "Zr", "Zr", "Se", "Se", "Se", "Se", "Se", "Se", "Ru", "Ru", "Ru", "Ru", "Ru", "Ru", "Ru", "Ru", "Ru", "Ru", "Ru", "Ru", "Ru", "Ru", "Ru", "Ru", "Ru", "Ru", "Ru", "Ru", "Ru", "Ru", "Ru", "Ru", "Ru", "Ru", "Ru", "Ru", "Ru", "Ru", "Ru", "Ru", "Ru", "Ru", "Ru", "Ru", "Ru", "Ru", "Ru", "Ru", "Ru", "Ru", "Ru", "Ru", "Ru", "Ru", "Ru", "Ru", "Ru", "Ru", "Ru", "Ru", "Ru", "Ru", "Ru", "Ru", "Ru", "Ru", "Ru", "Ru", "Ru", "Ru", "Ru", "Ru", "Ru", "Ru", "Ru", "Ru", "Ru", "Ru", "Ru", "Ru", "Ru", "Ru", "Ru", "Ru", "Ru", "Ru", "Ru", "Ru"], "positions_A": [[-14.944, 4.089, 22.211], [-13.105, 6.814, 19.131], [-14.954, 5.461, 17.559], [-13.012, 5.27, 23.747], [-14.956, 8.162, 17.558], [-13.015, 8.349, 23.739], [-14.934, 6.815, 21.157], [-13.129, 9.538, 20.136], [-11.196, 4.087, 22.04], [-9.401, 6.814, 18.913], [-11.301, 5.402, 17.477], [-9.299, 5.271, 23.603], [-11.303, 8.223, 17.478], [-9.299, 8.348, 23.595], [-11.171, 6.814, 21.01], [-9.366, 9.54, 19.957], [-7.478, 4.089, 21.928], [-5.581, 6.812, 18.918], [-7.515, 5.449, 17.328], [-5.677, 5.276, 23.638], [-7.513, 8.172, 17.329], [-5.675, 8.348, 23.629], [-7.483, 6.816, 20.865], [-5.564, 9.54, 19.957], [-3.766, 4.091, 22.108], [-1.809, 6.818, 19.301], [-3.632, 5.446, 17.434], [-1.901, 5.272, 23.778], [-3.645, 8.185, 17.429], [-1.902, 8.355, 23.772], [-3.823, 6.817, 21.047], [-1.85, 9.541, 20.233], [0.056, 4.09, 22.247], [1.965, 6.816, 19.239], [0.046, 5.436, 17.869], [1.963, 5.271, 23.839], [0.044, 8.199, 17.871], [1.962, 8.354, 23.832], [0.073, 6.816, 21.232], [1.984, 9.54, 20.253], [-14.227, 4.086, 15.54], [-14.228, 1.363, 15.605], [-9.528, 2.717, 15.615], [-4.758, 4.084, 15.463], [-9.527, 0.006, 15.615], [-4.764, 1.359, 15.649], [-0.077, 2.724, 15.469], [-0.078, 0.001, 15.468], [-16.75, 4.086, 15.121], [-16.746, 1.362, 15.139], [-12.05, 2.722, 15.138], [-7.313, 4.084, 15.173], [-12.049, 5.451, 15.138], [-7.297, 1.36, 15.228], [-2.574, 2.714, 15.159], [-2.574, 5.457, 15.158], [-15.193, 0.0, 13.494], [-15.193, 2.724, 13.494], [-10.492, 4.086, 13.494], [-5.79, 0.0, 13.494], [-10.492, 1.362, 13.494], [-5.79, 2.724, 13.494], [-1.089, 4.086, 13.494], [-1.089, 1.362, 13.494], [-17.725, 5.448, 13.151], [-17.725, 2.724, 13.151], [-13.024, 4.086, 13.151], [-8.323, 5.448, 13.151], [-13.024, 1.362, 13.151], [-8.323, 2.724, 13.151], [-3.621, 4.086, 13.151], [-3.621, 1.362, 13.151], [-16.282, 1.362, 11.405], [-16.282, 4.086, 11.405], [-11.581, 0.0, 11.405], [-6.88, 1.362, 11.405], [-11.581, 2.724, 11.405], [-6.88, 4.086, 11.405], [-2.178, 0.0, 11.405], [-2.178, 2.724, 11.405], [-0.009, 1.362, 11.061], [-0.009, 4.086, 11.061], [-14.113, 5.448, 11.061], [-9.412, 1.362, 11.061], [-14.113, 2.724, 11.061], [-9.412, 4.086, 11.061], [-4.71, 5.448, 11.061], [-4.71, 2.724, 11.061], [-17.372, 2.724, 9.306], [-17.372, 0.0, 9.306], [-12.67, 1.362, 9.306], [-7.969, 2.724, 9.306], [-12.67, 4.086, 9.306], [-7.969, 0.0, 9.306], [-3.268, 1.362, 9.306], [-3.268, 4.086, 9.306], [-1.098, 2.724, 8.993], [-1.098, 5.448, 8.993], [-15.202, 1.362, 8.993], [-10.501, 2.724, 8.993], [-15.202, 4.086, 8.993], [-10.501, 5.448, 8.993], [-5.8, 1.362, 8.993], [-5.8, 4.086, 8.993], [-18.461, 4.086, 7.282], [-18.461, 1.362, 7.282], [-13.759, 2.724, 7.282], [-9.058, 4.086, 7.282], [-13.759, 0.0, 7.282], [-9.058, 1.362, 7.282], [-4.357, 2.724, 7.282], [-4.357, 0.0, 7.282], [-2.188, 4.086, 7.0], [-2.188, 1.362, 7.0], [-16.292, 2.724, 7.0], [-11.59, 4.086, 7.0], [-16.292, 5.448, 7.0], [-11.59, 1.362, 7.0], [-6.889, 2.724, 7.0], [-6.889, 5.448, 7.0]]}, "structure_after_dft": {"cell_A": [[0.0, 5.448, 0.0], [-18.805, 0.0, 0.0], [0.0, 0.0, 30.839]], "symbols": ["Zr", "Zr", "Se", "Se", "Se", "Se", "Se", "Se", "Zr", "Zr", "Se", "Se", "Se", "Se", "Se", "Se", "Zr", "Zr", "Se", "Se", "Se", "Se", "Se", "Se", "Zr", "Zr", "Se", "Se", "Se", "Se", "Se", "Se", "Zr", "Zr", "Se", "Se", "Se", "Se", "Se", "Se", "Ru", "Ru", "Ru", "Ru", "Ru", "Ru", "Ru", "Ru", "Ru", "Ru", "Ru", "Ru", "Ru", "Ru", "Ru", "Ru", "Ru", "Ru", "Ru", "Ru", "Ru", "Ru", "Ru", "Ru", "Ru", "Ru", "Ru", "Ru", "Ru", "Ru", "Ru", "Ru", "Ru", "Ru", "Ru", "Ru", "Ru", "Ru", "Ru", "Ru", "Ru", "Ru", "Ru", "Ru", "Ru", "Ru", "Ru", "Ru", "Ru", "Ru", "Ru", "Ru", "Ru", "Ru", "Ru", "Ru", "Ru", "Ru", "Ru", "Ru", "Ru", "Ru", "Ru", "Ru", "Ru", "Ru", "Ru", "Ru", "Ru", "Ru", "Ru", "Ru", "Ru", "Ru", "Ru", "Ru", "Ru", "Ru", "Ru", "Ru"], "positions_A": [[-14.96, 4.087, 22.142], [-13.183, 6.811, 19.002], [-15.067, 5.463, 17.495], [-13.038, 5.272, 23.673], [-15.069, 8.158, 17.493], [-13.038, 8.35, 23.673], [-14.942, 6.811, 21.136], [-13.17, 9.535, 20.048], [-11.235, 4.087, 21.964], [-9.403, 6.811, 18.932], [-11.287, 5.396, 17.484], [-9.35, 5.269, 23.56], [-11.287, 8.225, 17.484], [-9.35, 8.352, 23.56], [-11.242, 6.811, 20.956], [-9.369, 9.535, 19.954], [-7.49, 4.087, 21.936], [-5.59, 6.811, 18.956], [-7.503, 5.44, 17.392], [-5.685, 5.289, 23.614], [-7.503, 8.181, 17.392], [-5.685, 8.335, 23.615], [-7.494, 6.811, 20.907], [-5.577, 9.535, 19.973], [-3.781, 4.087, 22.091], [-1.834, 6.811, 19.242], [-3.647, 5.44, 17.458], [-1.898, 5.266, 23.74], [-3.648, 8.182, 17.458], [-1.898, 8.356, 23.74], [-3.817, 6.811, 21.064], [-1.872, 9.535, 20.195], [0.038, 4.087, 22.176], [1.965, 6.811, 19.217], [0.052, 5.424, 17.858], [1.948, 5.266, 23.771], [0.052, 8.197, 17.858], [1.947, 8.356, 23.771], [0.044, 6.811, 21.2], [1.965, 9.535, 20.212], [-14.17, 4.086, 15.494], [-14.183, 1.362, 15.641], [-9.466, 2.716, 15.594], [-4.75, 4.086, 15.425], [-9.466, 0.008, 15.594], [-4.736, 1.362, 15.526], [-0.049, 2.724, 15.447], [-0.049, 0.001, 15.447], [-16.702, 4.086, 15.129], [-16.694, 1.362, 15.156], [-12.0, 2.714, 15.136], [-7.305, 4.086, 15.161], [-12.0, 5.459, 15.136], [-7.288, 1.362, 15.225], [-2.557, 2.72, 15.157], [-2.557, 5.452, 15.157], [-15.193, 0.0, 13.499], [-15.193, 2.724, 13.499], [-10.492, 4.086, 13.499], [-5.79, 0.0, 13.499], [-10.492, 1.362, 13.499], [-5.79, 2.724, 13.499], [-1.089, 4.086, 13.499], [-1.089, 1.362, 13.499], [-17.725, 5.448, 13.15], [-17.725, 2.724, 13.15], [-13.024, 4.086, 13.15], [-8.323, 5.448, 13.15], [-13.024, 1.362, 13.15], [-8.323, 2.724, 13.15], [-3.621, 4.086, 13.15], [-3.621, 1.362, 13.15], [-16.282, 1.362, 11.421], [-16.282, 4.086, 11.421], [-11.581, 0.0, 11.421], [-6.88, 1.362, 11.421], [-11.581, 2.724, 11.421], [-6.88, 4.086, 11.421], [-2.178, 0.0, 11.421], [-2.178, 2.724, 11.421], [-0.009, 1.362, 11.071], [-0.009, 4.086, 11.071], [-14.113, 5.448, 11.071], [-9.412, 1.362, 11.071], [-14.113, 2.724, 11.071], [-9.412, 4.086, 11.071], [-4.71, 5.448, 11.071], [-4.71, 2.724, 11.071], [-17.372, 2.724, 9.333], [-17.372, 0.0, 9.333], [-12.67, 1.362, 9.333], [-7.969, 2.724, 9.333], [-12.67, 4.086, 9.333], [-7.969, 0.0, 9.333], [-3.268, 1.362, 9.333], [-3.268, 4.086, 9.333], [-1.098, 2.724, 9.002], [-1.098, 5.448, 9.002], [-15.202, 1.362, 9.002], [-10.501, 2.724, 9.002], [-15.202, 4.086, 9.002], [-10.501, 5.448, 9.002], [-5.8, 1.362, 9.002], [-5.8, 4.086, 9.002], [-18.461, 4.086, 7.334], [-18.461, 1.362, 7.334], [-13.759, 2.724, 7.334], [-9.058, 4.086, 7.334], [-13.759, 0.0, 7.334], [-9.058, 1.362, 7.334], [-4.357, 2.724, 7.334], [-4.357, 0.0, 7.334], [-2.188, 4.086, 7.036], [-2.188, 1.362, 7.036], [-16.292, 2.724, 7.036], [-11.59, 4.086, 7.036], [-16.292, 5.448, 7.036], [-11.59, 1.362, 7.036], [-6.889, 2.724, 7.036], [-6.889, 5.448, 7.036]]}}, {"contact_thickness": "12 planes", "contact_strains": [0.0103, -0.031], "area_A2": 102.46, "weight": 0.5, "values": {"electron_barrier_eV": 0.137, "hole_barrier_eV": 1.087, "work_function_of_slab_underside_eV": 5.071, "vacuum_level_change_on_adding_sheet_eV": -0.192, "rigid_work_of_separation_J_per_m2": 2.334, "spacing_between_outer_planes_A": 2.011}, "largest_force_eV_per_A": 0.028, "structure_from_learned_potential": {"cell_A": [[0.0, 5.448, 0.0], [-18.805, 0.0, 0.0], [0.0, 0.0, 32.916]], "symbols": ["Zr", "Zr", "Se", "Se", "Se", "Se", "Se", "Se", "Zr", "Zr", "Se", "Se", "Se", "Se", "Se", "Se", "Zr", "Zr", "Se", "Se", "Se", "Se", "Se", "Se", "Zr", "Zr", "Se", "Se", "Se", "Se", "Se", "Se", "Zr", "Zr", "Se", "Se", "Se", "Se", "Se", "Se", "Ru", "Ru", "Ru", "Ru", "Ru", "Ru", "Ru", "Ru", "Ru", "Ru", "Ru", "Ru", "Ru", "Ru", "Ru", "Ru", "Ru", "Ru", "Ru", "Ru", "Ru", "Ru", "Ru", "Ru", "Ru", "Ru", "Ru", "Ru", "Ru", "Ru", "Ru", "Ru", "Ru", "Ru", "Ru", "Ru", "Ru", "Ru", "Ru", "Ru", "Ru", "Ru", "Ru", "Ru", "Ru", "Ru", "Ru", "Ru", "Ru", "Ru", "Ru", "Ru", "Ru", "Ru", "Ru", "Ru", "Ru", "Ru", "Ru", "Ru", "Ru", "Ru", "Ru", "Ru", "Ru", "Ru", "Ru", "Ru", "Ru", "Ru", "Ru", "Ru", "Ru", "Ru", "Ru", "Ru", "Ru", "Ru", "Ru", "Ru", "Ru", "Ru", "Ru", "Ru", "Ru", "Ru", "Ru", "Ru", "Ru", "Ru", "Ru", "Ru", "Ru", "Ru", "Ru", "Ru"], "positions_A": [[-17.874, 0.005, 24.183], [-15.915, 2.735, 21.374], [-17.737, 1.362, 19.51], [-16.011, 1.185, 25.854], [-17.752, 4.1, 19.505], [-16.011, 4.268, 25.845], [-17.928, 2.732, 23.122], [-15.958, 5.458, 22.307], [-14.054, 0.004, 24.322], [-12.14, 2.73, 21.315], [-14.059, 1.35, 19.945], [-12.147, 1.182, 25.916], [-14.059, 4.114, 19.946], [-12.148, 4.266, 25.906], [-14.034, 2.731, 23.306], [-12.124, 5.455, 22.328], [-10.248, 0.002, 24.287], [-8.405, 2.727, 21.207], [-10.255, 1.375, 19.633], [-8.317, 1.182, 25.824], [-10.254, 4.076, 19.633], [-8.319, 4.261, 25.813], [-10.236, 2.729, 23.232], [-8.432, 5.452, 22.212], [-6.5, 0.002, 24.117], [-4.702, 2.727, 20.991], [-6.601, 1.315, 19.554], [-4.602, 1.185, 25.682], [-6.602, 4.135, 19.556], [-4.603, 4.263, 25.672], [-6.473, 2.728, 23.087], [-4.668, 5.453, 22.034], [-2.782, 0.004, 24.006], [-0.882, 2.726, 20.997], [-2.815, 1.362, 19.406], [-0.979, 1.19, 25.714], [-2.813, 4.085, 19.406], [-0.978, 4.262, 25.704], [-2.784, 2.73, 22.943], [-0.868, 5.455, 22.034], [-14.181, 4.087, 17.544], [-14.182, 1.363, 17.543], [-9.526, 2.724, 17.68], [-4.826, 4.08, 17.689], [-9.526, -0.001, 17.615], [-4.825, 1.369, 17.69], [-0.063, 2.721, 17.723], [-0.057, -0.002, 17.538], [-16.678, 4.076, 17.235], [-16.678, 1.371, 17.235], [-12.045, 2.724, 17.216], [-7.348, 4.084, 17.214], [-12.049, 5.448, 17.197], [-7.347, 1.364, 17.215], [-2.596, 2.723, 17.305], [-2.611, 5.447, 17.249], [-15.193, 0.0, 15.572], [-15.193, 2.724, 15.572], [-10.492, 4.086, 15.572], [-5.79, 0.0, 15.572], [-10.492, 1.362, 15.572], [-5.79, 2.724, 15.572], [-1.089, 4.086, 15.572], [-1.089, 1.362, 15.572], [-17.725, 5.448, 15.228], [-17.725, 2.724, 15.228], [-13.024, 4.086, 15.228], [-8.323, 5.448, 15.228], [-13.024, 1.362, 15.228], [-8.323, 2.724, 15.228], [-3.621, 4.086, 15.228], [-3.621, 1.362, 15.228], [-16.282, 1.362, 13.48], [-16.282, 4.086, 13.48], [-11.581, 0.0, 13.48], [-6.88, 1.362, 13.48], [-11.581, 2.724, 13.48], [-6.88, 4.086, 13.48], [-2.178, 0.0, 13.48], [-2.178, 2.724, 13.48], [-0.009, 1.362, 13.13], [-0.009, 4.086, 13.13], [-14.113, 5.448, 13.13], [-9.412, 1.362, 13.13], [-14.113, 2.724, 13.13], [-9.412, 4.086, 13.13], [-4.71, 5.448, 13.13], [-4.71, 2.724, 13.13], [-17.372, 2.724, 11.41], [-17.372, 0.0, 11.41], [-12.67, 1.362, 11.41], [-7.969, 2.724, 11.41], [-12.67, 4.086, 11.41], [-7.969, 0.0, 11.41], [-3.268, 1.362, 11.41], [-3.268, 4.086, 11.41], [-1.098, 2.724, 11.066], [-1.098, 5.448, 11.066], [-15.202, 1.362, 11.066], [-10.501, 2.724, 11.066], [-15.202, 4.086, 11.066], [-10.501, 5.448, 11.066], [-5.8, 1.362, 11.066], [-5.8, 4.086, 11.066], [-18.461, 4.086, 9.305], [-18.461, 1.362, 9.305], [-13.759, 2.724, 9.305], [-9.058, 4.086, 9.305], [-13.759, 0.0, 9.305], [-9.058, 1.362, 9.305], [-4.357, 2.724, 9.305], [-4.357, 0.0, 9.305], [-2.188, 4.086, 8.992], [-2.188, 1.362, 8.992], [-16.292, 2.724, 8.992], [-11.59, 4.086, 8.992], [-16.292, 5.448, 8.992], [-11.59, 1.362, 8.992], [-6.889, 2.724, 8.992], [-6.889, 5.448, 8.992], [-0.744, 0.0, 7.283], [-0.744, 2.724, 7.283], [-14.848, 4.086, 7.283], [-10.147, 0.0, 7.283], [-14.848, 1.362, 7.283], [-10.147, 2.724, 7.283], [-5.446, 4.086, 7.283], [-5.446, 1.362, 7.283], [-3.277, 0.0, 7.0], [-3.277, 2.724, 7.0], [-17.381, 4.086, 7.0], [-12.679, 0.0, 7.0], [-17.381, 1.362, 7.0], [-12.679, 2.724, 7.0], [-7.978, 4.086, 7.0], [-7.978, 1.362, 7.0]]}, "structure_after_dft": {"cell_A": [[0.0, 5.448, 0.0], [-18.805, 0.0, 0.0], [0.0, 0.0, 32.916]], "symbols": ["Zr", "Zr", "Se", "Se", "Se", "Se", "Se", "Se", "Zr", "Zr", "Se", "Se", "Se", "Se", "Se", "Se", "Zr", "Zr", "Se", "Se", "Se", "Se", "Se", "Se", "Zr", "Zr", "Se", "Se", "Se", "Se", "Se", "Se", "Zr", "Zr", "Se", "Se", "Se", "Se", "Se", "Se", "Ru", "Ru", "Ru", "Ru", "Ru", "Ru", "Ru", "Ru", "Ru", "Ru", "Ru", "Ru", "Ru", "Ru", "Ru", "Ru", "Ru", "Ru", "Ru", "Ru", "Ru", "Ru", "Ru", "Ru", "Ru", "Ru", "Ru", "Ru", "Ru", "Ru", "Ru", "Ru", "Ru", "Ru", "Ru", "Ru", "Ru", "Ru", "Ru", "Ru", "Ru", "Ru", "Ru", "Ru", "Ru", "Ru", "Ru", "Ru", "Ru", "Ru", "Ru", "Ru", "Ru", "Ru", "Ru", "Ru", "Ru", "Ru", "Ru", "Ru", "Ru", "Ru", "Ru", "Ru", "Ru", "Ru", "Ru", "Ru", "Ru", "Ru", "Ru", "Ru", "Ru", "Ru", "Ru", "Ru", "Ru", "Ru", "Ru", "Ru", "Ru", "Ru", "Ru", "Ru", "Ru", "Ru", "Ru", "Ru", "Ru", "Ru", "Ru", "Ru", "Ru", "Ru", "Ru", "Ru"], "positions_A": [[-17.886, 0.0, 24.159], [-15.937, 2.724, 21.312], [-17.754, 1.352, 19.531], [-16.007, 1.179, 25.813], [-17.755, 4.097, 19.531], [-16.007, 4.269, 25.812], [-17.923, 2.724, 23.135], [-15.976, 5.449, 22.267], [-14.069, 0.0, 24.251], [-12.148, 2.724, 21.29], [-14.056, 1.337, 19.929], [-12.159, 1.179, 25.845], [-14.057, 4.112, 19.929], [-12.159, 4.268, 25.844], [-14.064, 2.724, 23.277], [-12.145, 5.448, 22.285], [-10.264, -0.0, 24.215], [-8.493, 2.724, 21.075], [-10.375, 1.377, 19.567], [-8.339, 1.186, 25.742], [-10.376, 4.072, 19.566], [-8.339, 4.262, 25.741], [-10.246, 2.724, 23.208], [-8.476, 5.448, 22.117], [-6.539, -0.0, 24.032], [-4.706, 2.724, 20.999], [-6.589, 1.309, 19.553], [-4.652, 1.182, 25.626], [-6.589, 4.14, 19.553], [-4.652, 4.264, 25.624], [-6.544, 2.724, 23.023], [-4.672, 5.449, 22.021], [-2.794, 0.0, 24.0], [-0.883, 2.725, 21.024], [-2.801, 1.354, 19.459], [-0.988, 1.198, 25.684], [-2.801, 4.095, 19.459], [-0.988, 4.252, 25.685], [-2.795, 2.724, 22.972], [-0.878, 5.449, 22.043], [-14.158, 4.083, 17.519], [-14.158, 1.365, 17.519], [-9.483, 2.724, 17.718], [-4.771, 4.077, 17.675], [-9.472, 0.0, 17.568], [-4.771, 1.371, 17.675], [-0.039, 2.724, 17.605], [-0.051, -0.0, 17.496], [-16.664, 4.084, 17.227], [-16.664, 1.365, 17.227], [-11.996, 2.724, 17.223], [-7.302, 4.075, 17.201], [-12.006, 5.448, 17.196], [-7.302, 1.374, 17.202], [-2.592, 2.724, 17.292], [-2.613, 5.448, 17.226], [-15.193, 0.0, 15.565], [-15.193, 2.724, 15.565], [-10.492, 4.086, 15.565], [-5.79, 0.0, 15.565], [-10.492, 1.362, 15.565], [-5.79, 2.724, 15.565], [-1.089, 4.086, 15.565], [-1.089, 1.362, 15.565], [-17.725, 5.448, 15.226], [-17.725, 2.724, 15.226], [-13.024, 4.086, 15.226], [-8.323, 5.448, 15.226], [-13.024, 1.362, 15.226], [-8.323, 2.724, 15.226], [-3.621, 4.086, 15.226], [-3.621, 1.362, 15.226], [-16.282, 1.362, 13.492], [-16.282, 4.086, 13.492], [-11.581, 0.0, 13.492], [-6.88, 1.362, 13.492], [-11.581, 2.724, 13.492], [-6.88, 4.086, 13.492], [-2.178, 0.0, 13.492], [-2.178, 2.724, 13.492], [-0.009, 1.362, 13.136], [-0.009, 4.086, 13.136], [-14.113, 5.448, 13.136], [-9.412, 1.362, 13.136], [-14.113, 2.724, 13.136], [-9.412, 4.086, 13.136], [-4.71, 5.448, 13.136], [-4.71, 2.724, 13.136], [-17.372, 2.724, 11.431], [-17.372, 0.0, 11.431], [-12.67, 1.362, 11.431], [-7.969, 2.724, 11.431], [-12.67, 4.086, 11.431], [-7.969, 0.0, 11.431], [-3.268, 1.362, 11.431], [-3.268, 4.086, 11.431], [-1.098, 2.724, 11.081], [-1.098, 5.448, 11.081], [-15.202, 1.362, 11.081], [-10.501, 2.724, 11.081], [-15.202, 4.086, 11.081], [-10.501, 5.448, 11.081], [-5.8, 1.362, 11.081], [-5.8, 4.086, 11.081], [-18.461, 4.086, 9.336], [-18.461, 1.362, 9.336], [-13.759, 2.724, 9.336], [-9.058, 4.086, 9.336], [-13.759, 0.0, 9.336], [-9.058, 1.362, 9.336], [-4.357, 2.724, 9.336], [-4.357, 0.0, 9.336], [-2.188, 4.086, 9.01], [-2.188, 1.362, 9.01], [-16.292, 2.724, 9.01], [-11.59, 4.086, 9.01], [-16.292, 5.448, 9.01], [-11.59, 1.362, 9.01], [-6.889, 2.724, 9.01], [-6.889, 5.448, 9.01], [-0.744, 0.0, 7.339], [-0.744, 2.724, 7.339], [-14.848, 4.086, 7.339], [-10.147, 0.0, 7.339], [-14.848, 1.362, 7.339], [-10.147, 2.724, 7.339], [-5.446, 4.086, 7.339], [-5.446, 1.362, 7.339], [-3.277, 0.0, 7.042], [-3.277, 2.724, 7.042], [-17.381, 4.086, 7.042], [-12.679, 0.0, 7.042], [-17.381, 1.362, 7.042], [-12.679, 2.724, 7.042], [-7.978, 4.086, 7.042], [-7.978, 1.362, 7.042]]}}], "notes_on_the_results": {"notes": ["in the slab's own method the sheet's conduction edge lies at −0.12 eV from the Fermi level, so with 0.1 eV of smearing electrons enter that band and hold the Fermi level there; the electron barrier uses HSE06's edge with its spin–orbit shift, which lies at +0.26 eV from that one", "a bond in the sheet has changed by over 10%, so the barriers only say where the free sheet's edges would lie"]}, "run_times": ["starting structure from the learned potential PET-MAD, 2 runs (120 to 136 atoms): 91 to 106 s each on 16 vCPUs (Intel Xeon).", "r²SCAN+rVV10 relaxation in our DFT code, 2 runs (120 to 136 atoms): 933 to 1,327 s each on 60 vCPUs (AMD EPYC).", "r²SCAN+rVV10 single point in our DFT code, 2 runs (120 to 136 atoms): 176 to 223 s each on 60 vCPUs (AMD EPYC).", "r²SCAN+rVV10 single points on the whole and its two parts in our DFT code, 2 runs (120 to 136 atoms): 304 to 532 s each on 60 vCPUs (AMD EPYC, Intel Xeon)."]}